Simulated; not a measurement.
{"formula": "CaTiSiO5", "space_group": "C2/c", "property": "relaxed structure and ground state", "method": {"name": "SCAN", "program": "VASP 6.6.1", "in_general": "The crystal is relaxed with density functional theory in VASP, a plane-wave PAW code, using SCAN, a meta-GGA functional, with spin. DFT starts from a learned potential's guess (PET-MAD or PET-OMat) where that lies near the starting structure, and from the starting structure too where the guess goes far. A few collinear magnetic orders are tried wherever a moment survives, and the relaxation keeps the starting symmetry unless such an order lowers it. All this is at 0 K, for perfectly ordered crystals, without zero-point energy, spin–orbit coupling, a Hubbard U or long-range dispersion forces. VASP gives the energies, forces and stresses, and our own optimiser moves the atoms and the cell, with the stress corrected for the finite cutoff."}, "structure": {"cell": {"a": 6.556, "b": 8.679, "c": 7.019, "beta": 113.79}, "sites": [["Ca", "4e", 0, 0.3295, 0.25], ["Ti", "4a", 0, 0, 0], ["Si", "4e", 0, 0.6807, 0.25], ["O", "4e", 0, 0.0703, 0.25], ["O", "8f", 0.1015, 0.2128, 0.6168], ["O", "8f", 0.1851, 0.4357, 0.9105]], "relaxed_in": "SCAN", "starting_structure": "a calculated one from the Materials Project", "before_relaxation": {"space_group": "C2/c", "cell": {"a": 6.637, "b": 8.791, "c": 7.118, "beta": 113.81}, "sites": [["Ca", "4e", 0, 0.3293, 0.25], ["Ti", "4a", 0, 0, 0], ["Si", "4e", 0, 0.6809, 0.25], ["O", "4e", 0, 0.0692, 0.25], ["O", "8f", 0.1004, 0.2129, 0.6161], ["O", "8f", 0.1856, 0.4358, 0.9088]]}}, "values": {"volume_Å3_per_atom": 11.42, "density_g_per_cm3": 3.56, "formation_energy_eV_per_atom": -3.358, "band_gap_eV": 3.49, "least_direct_gap_eV": 3.6, "magnetic_order": "none"}, "measured": ["Measured at 298 K, in space group P2_1/c: a = 6.562 Å, b = 8.714 Å, c = 7.068 Å and β = 113.82° (Taylor and Brown, American Mineralogist 61, 435, 1976; COD 9000509). The relaxed volume is 1.2% smaller. The relaxed crystal is more symmetric than the measured one: its cell's shape differs by strains of up to 0.3%, and its atoms are displaced by up to 0.10 Å. The measured crystal has twice as many atoms in its primitive cell."], "notes_on_the_results": {"notes": ["Relaxed CaTiSiO₅: space group C2/c, 16 atoms in the primitive cell, 11.42 Å³ per atom, 3.56 g/cm³", "Neighbours: Ca has 9 O (7 at 2.25 to 2.59 and 2 at 3.21 Å) and 1 Si at 3.05 Å [2 more O at 3.56 Å]. Ti has 6 O (2 at 1.86, 2 at 1.98 and 2 at 2.02 Å) [TiO₆ octahedron]. Si has 4 O at 1.63 Å [SiO₄ tetrahedron, angles 103 to 113°]. O1 has 2 Ti at 1.86 Å (142° apart) and 1 Ca at 2.25 Å. O2 has 1 Si at 1.63 Å, 1 Ti at 2.02 Å (Si–O–Ti 127°) and 2 Ca at 2.42 and 2.59 Å. O3 has 1 Si at 1.63 Å, 1 Ti at 1.98 Å (Si–O–Ti 142°) and 2 Ca at 2.41 and 3.21 Å. The shortest Ti–Si distance is 3.28 Å, Ca–Ti 3.36 Å, Ti–Ti 3.51 Å, Si–Si 3.90 Å and Ca–Ca 3.96 Å.", "Formation energy: −3.358 eV per atom, from fcc Ca (space group Fm-3m), ω-Ti (space group P6/mmm, ferrimagnetic in SCAN, unlike the real metal; SCAN puts this form 27 meV per atom lower than hcp Ti), Si (space group Fd-3m) and O₂ molecules.", "Magnetism: no moments survive from a start with parallel spins.", "Band gap (SCAN): 3.49 eV, indirect, from a point near k = (0.38, 0, −0.23) to Γ. The least direct gap is 3.60 eV, at a point near k = (0, 0.23, 0). Here k is in the reciprocal axes of the conventional cell."]}, "run_times": {"this_calculation": ["The learned potential PET-MAD, first guess at the structure, which DFT may not use (16 atoms): 13 s on 4 vCPUs (AMD EPYC).", "VASP, SCAN single point (16 atoms, 30 k-points, spin-polarised, light settings): 3.5 min on 4 vCPUs (Intel Xeon).", "VASP, SCAN single point (16 atoms, 120 k-points): 2.2 min on 16 vCPUs (AMD EPYC).", "The learned potential PET-OMat, finite-difference Hessian to precondition DFT's relaxation (16 atoms): 12 s on 4 vCPUs (AMD EPYC).", "VASP, SCAN relaxation (16 atoms, 30 k-points, 3 steps): 4.4 min on 16 vCPUs (Intel Xeon).", "VASP, SCAN single point with band energies (16 atoms, 48 k-points, bands at 168 k-points): 7.3 min on 16 vCPUs (AMD EPYC).", "Together these used 4.0 vCPU-hours."]}}